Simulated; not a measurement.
{"formula": "Hf6CN2", "space_group": "P-31m", "property": "relaxed structure and formation energy", "method": {"name": "r²SCAN", "program": "dft", "known_error": "On compounds other than oxides and halides in our tests, it missed measured formation enthalpies by 0.06 eV per atom and volumes by 1.6% on average. Its competing phases and elements may have used any of our builds. Put on one zero, their energies agreed within 0.13 meV per atom in nine of ten, but about one magnetic run in fifty ended in another state."}, "notes": ["A learned potential took the relaxation's first steps, and DFT finished it. No distortion of lower symmetry was looked for, except any that an order of spins or orbitals brings, so the crystal may be unstable against one.", "The values with spin–orbit coupling rest on a further run, with no atom moved. All the others leave it out.", "The hull is built from a list of measured and predicted phases of these elements, in the same method. Most of those were relaxed by a learned potential and then loosely by DFT, which in a few left the potential's cell as it was.", "In our tests the cohesive energies of 22 transition metals missed by 0.4 eV per atom on average, and a compound carries its elements' errors in proportion.", "The states at the Fermi level are averaged over about 0.1 eV.", "The formation energy is relative to hcp Hf, graphite and N₂ molecules.", "Our list of phases has no other structure of this formula, so none was compared."], "values": {"formation_energy_eV_per_atom": -1.157, "energy_above_hull_meV_per_atom": 19, "cohesive_energy_eV_per_atom": 7.31, "band_gap_eV": 0.0, "states_at_fermi_level_per_eV_per_atom": 0.81, "unenhanced_sommerfeld_coefficient_mJ_per_K2_per_mol_of_atoms": 1.92, "density_g_per_cm3": 12.98, "volume_Å3_per_atom": 15.79, "magnetic_order": "none", "formation_energy_with_spin_orbit_eV_per_atom": -1.16, "band_gap_with_spin_orbit_eV": 0.0, "states_at_fermi_level_with_spin_orbit_per_eV_per_atom": 0.82, "dimensions_of_bonding": 3, "is_polar": false, "nearest_neighbours_Å": {"Hf–N": 2.26, "Hf–C": 2.27}, "neighbours": {"Hf": "2 N at 2.26 Å, 1 C at 2.27 Å and 12 Hf at 3.15 to 3.26 Å", "C": "6 Hf at 2.27 Å [CHf₆ octahedron]", "N": "6 Hf at 2.26 Å [NHf₆ octahedron]"}, "lowest_mixture_of_other_formulas": [{"formula": "Hf3N", "space_group": "P6_322", "share_of_atoms": 0.667, "formation_energy_eV_per_atom": -1.051, "structure_is_from": "Alexandria"}, {"formula": "Hf3C2N", "space_group": "Immm", "share_of_atoms": 0.333, "formation_energy_eV_per_atom": -1.428, "structure_is_from": "Alexandria"}], "energy_above_that_mixture_meV_per_atom": 19}, "structure": {"cell": {"a": 5.611, "c": 5.211}, "sites": [["Hf", "6k", 0.3346, 0, 0.2445], ["C", "1a", 0, 0, 0], ["N", "2c", "1/3", "2/3", 0]], "relaxed_in": "r²SCAN", "before_relaxation": {"source": "a calculated one from the Alexandria database", "space_group": "P-31m", "cell": {"a": 5.626, "c": 5.231}, "sites": [["Hf", "6k", 0.3344, 0, 0.2434], ["C", "1a", 0, 0, 0], ["N", "2c", "1/3", "2/3", 0]]}}, "notes_on_the_results": {"notes": ["Through its 1 C and 2 N, Hf shares edges with 3 Hf, and corners with 9 Hf (Hf–N/C–Hf 91 to 180°).", "The relaxed crystal is itself among the listed phases, one from Alexandria.", "No lower state came from starting with parallel or opposed spins. The first, coarse run had moments, which died in the relaxation."]}, "run_times": {"relaxation_and_ground_state": ["The learned potential PET-MAD, first guess at the structure, which DFT may not use (9 atoms): 10 s on 4 vCPUs (Intel Xeon).", "r²SCAN single point, 8 runs (9 atoms): from 8 s (7×7×7 k-mesh, light settings) to 29 s (7×7×7 k-mesh, spin-polarised, light settings) on 4 vCPUs (AMD EPYC), summing to 2.2 min.", "r²SCAN single point, 4 runs (spin-polarised, light settings): from 10 s (18 atoms, 150 k-points) to 16 s (9 atoms, 7×7×7 k-mesh) on 16 vCPUs (AMD EPYC), summing to 53 s.", "r²SCAN relaxation, 3 runs (9 atoms): from 11 s (768 k-points, 4 steps) to 25 s (324 k-points, spin-polarised, 6 steps) on 16 vCPUs (AMD EPYC), summing to 58 s.", "r²SCAN single point with band energies (9 atoms, 392 k-points, bands at 216 k-points): 9 s on 16 vCPUs (AMD EPYC).", "r²SCAN single point with density of states (9 atoms, 150 k-points, 1,200-point k-mesh for the density of states): 13 s on 4 vCPUs (AMD EPYC).", "r²SCAN+SOC single point with density of states (9 atoms, 150 k-points, 1,200-point k-mesh for the density of states): 25 s on 16 vCPUs (AMD EPYC).", "Together these used 49 vCPU-minutes."]}}